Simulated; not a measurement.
{"formula": "Nb6Pd5Au", "space_group": "Immm", "property": "optical response and colour of a metal", "method": {"name": "r²SCAN", "program": "dft", "known_error": "In our tests on 21 metals, its reflectance near 633 nm missed the measured one by 4 percentage points in the median, but by 19 to 28 in copper, TiN and AuAl₂, and in an earlier test by 38 in VN."}, "notes": ["The spectrum is that of independent particles, without local fields or spin–orbit coupling. The free electrons' damping isn't calculated, but taken as 0.1 eV. The transitions between bands are smeared by 0.1 eV, and their lifetimes, which would smooth peaks and dips, are left out.", "A reflectance is a flat surface's at normal incidence, and the colour is that of its mirror reflection in daylight. They and ε are means over polarisations. The film is free-standing and has that mean ε, and the sunlight is AM1.5G. The sphere is far smaller than the wavelength, and a value for a range is a mean over photon energy.", "The lowest plasmon is taken as the first energy at which ε₁ rises through zero with an ε₂ under 2, or under 5 if that zero is sharp. The strongest peak of energy loss can lie far higher. Over 8 eV ε₁ often grazes zero, so the plasmon can be many eV wide, and another zero could have counted. Its energy hasn't been tested against measurement."], "structure": {"cell": {"a": 3.955, "b": 8.304, "c": 11.892}, "sites": [["Nb", "4g", 0, 0.2453, 0], ["Nb", "8l", 0, 0.2523, 0.3323], ["Pd", "2b", 0, 0.5, 0.5], ["Pd", "4i", 0, 0, 0.1676], ["Pd", "4j", 0.5, 0, 0.333], ["Au", "2c", 0.5, 0.5, 0]], "relaxed_in": "r²SCAN", "starting_structure": "a calculated one from the Alexandria database"}, "values": {"unscreened_plasma_energy_of_free_electrons_eV": 5.97, "least_unscreened_plasma_energy_over_polarisations_eV": 5.91, "polarisation_of_plasmon_and_onset": "none, as they are those of the mean ε", "lowest_plasmon_eV": 12.79, "interband_onset_eV": null, "reflectance_percent": {"450 nm": 48, "550 nm": 63, "633 nm": 70, "650 nm": 70}, "permittivity_at_633_nm": {"ε1": -16, "ε2": 21}, "interband_ε2": {"0.5 eV": 63, "0.75 eV": 49, "1 eV": 45, "1.25 eV": 44, "1.5 eV": 38, "2 eV": 20, "3 eV": 15, "5 eV": 11}, "plasmonic_quality_−ε1/ε2_at_633_nm": 0.74, "colour_CIELAB": {"L*": 83, "a*": 1, "b*": 13, "C*": 13}, "sunlight_absorbed_by_an_opaque_piece_percent": 33, "daylight_through_a_10_nm_film_percent": 24, "width_of_hyperbolic_range_eV": 0.0, "absorption_of_a_small_sphere_in_water_um2_per_um3": {"400 to 700 nm": 16, "700 to 1350 nm": 3.5}, "mean_interband_ε2_from_800_to_2500_nm": 47}, "ground_state": {"method": "r²SCAN", "program": "dft", "energy_above_hull_meV_per_atom": 37, "magnetic_order": "none"}, "notes_on_the_results": {"notes": ["The free electrons' plasma energy is 5.97 eV (6.1 along a, 5.9 along b and 5.9 along c). With the transitions between bands, the lowest plasmon lies at 12.79 eV, where the mean ε₁ rises through zero and ε₂, with the free electrons' part, is 1.7.", "The mean ε₂ of the transitions between bands is already over 1 at 0.3 eV, the lowest energy that is looked at, so no onset is given. A clear window, in which it stays under 1 just above the plasmon, is looked for only where the plasmon lies under 5 eV.", "At 633 nm, by axis, ε is −20 + 25i along a, −6.7 + 14i along b and −20 + 25i along c. Depending on the polarisation, it reflects 75% along a, 60% along b and 74% along c, a contrast of 15 points.", "The absorption of a small sphere of it in water has no strong, clear peak between 0.5 and 5 eV, but rises to 46 μm² per μm³ by 5 eV. The sphere's plasmon needs ε₁ near −3.5 and a small ε₂.", "From 2.57 eV to 4.59 eV, ε₁ is negative for one polarisation and positive for another. But to count as hyperbolic it has to be larger in size than ε₂ in both, and no such range is 0.05 eV wide. Within that stretch it comes nearest at 3.48 eV, where ε is −4.8 + 16i along a, 4.6 + 12i along b and −4.7 + 15i along c."]}, "run_times": {"this_property": ["r²SCAN single point with independent-particle optics (12 atoms, 324 k-points, 162-point k-mesh for the optics, 210 bands, k·p interpolation between the k-points): 5.8 min on 4 vCPUs (Intel Xeon)."]}}